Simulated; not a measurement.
{"formula": "NdAl3(BO3)4", "space_group": "C2/c", "property": "electric field gradients and quadrupole couplings", "method": {"name": "r²SCAN", "program": "our DFT code", "known_error": "In our tests on 74 crystals, 83 quadrupole couplings of various elements lay typically 10% from the measured ones, and within 25% four times in five, though small ones can be far off."}, "notes": ["The gradients are for atoms at rest. Vzz is the tensor's principal value of largest size. A coupling is the size of eQVzz/h, for the isotope's tabulated quadrupole moment Q (Stone, IAEA, INDC(NDS)-0833, 2021). A site's number counts its element's sites in the structure's order.", "Any hyperfine field from the 4f moments of Nd is left out.", "The remaining notes are on the crystal's structure and ground state.", "Nd is calculated as trivalent, with its 4f electrons held in the core, so their moment and levels are left out. Its PAW file is pslibrary's, regenerated with an added f projector that was set by agreement with VASP.", "The gap in r²SCAN is usually too narrow, but the 4f levels that are left out, above all Pr's and Tb's, can really lie inside a wide gap, and make the real one narrower still."], "caution": "Some of these results are doubtful; see the notes after them.", "structure": {"cell": {"a": 7.262, "b": 9.364, "c": 11.132, "beta": 103.38}, "sites": [["Nd", "4e", 0, 0.0374, 0.25], ["Al", "4e", 0, 0.5894, 0.25], ["Al", "8f", 0.0556, 0.2505, 0.5286], ["B", "8f", 0.1929, 0.3151, 0.2221], ["B", "8f", 0.2483, 0.4711, 0.9943], ["O", "8f", 0.0613, 0.2435, 0.1369], ["O", "8f", 0.0956, 0.099, 0.9387], ["O", "8f", 0.0951, 0.3978, 0.9256], ["O", "8f", 0.1602, 0.2628, 0.7053], ["O", "8f", 0.187, 0.4581, 0.2423], ["O", "8f", 0.2494, 0.1191, 0.4963]], "relaxed_in": "r²SCAN", "starting_structure": "a calculated one from the Materials Project"}, "values": {"sites": {"Nd": {"Vzz_1e21_V_per_m2": null}, "Al1": {"Vzz_1e21_V_per_m2": 0.37, "asymmetry": 0.71, "Vzz_axis": "at 75° to its shortest bond (to O)", "isotope": "27Al", "quadrupole_coupling_size_MHz": 1.32, "highest_NQR_line_MHz": 0.365}, "Al2": {"Vzz_1e21_V_per_m2": 0.67, "asymmetry": 0.21, "Vzz_axis": "at 79° to its shortest bond (to O)", "isotope": "27Al", "quadrupole_coupling_size_MHz": 2.39, "highest_NQR_line_MHz": 0.71}, "B1": {"Vzz_1e21_V_per_m2": 2.78, "asymmetry": 0.11, "isotope": "11B", "quadrupole_coupling_size_MHz": 2.73, "highest_NQR_line_MHz": 1.37}, "B2": {"Vzz_1e21_V_per_m2": 2.89, "asymmetry": 0.05, "isotope": "11B", "quadrupole_coupling_size_MHz": 2.84, "highest_NQR_line_MHz": 1.42}, "O1": {"Vzz_1e21_V_per_m2": -6.74, "asymmetry": 0.94, "isotope": "17O", "quadrupole_coupling_size_MHz": 4.17, "highest_NQR_line_MHz": 1.12}, "O2": {"Vzz_1e21_V_per_m2": -6.49, "asymmetry": 0.99, "isotope": "17O", "quadrupole_coupling_size_MHz": 4.02, "highest_NQR_line_MHz": 1.06}, "O3": {"Vzz_1e21_V_per_m2": -8.76, "asymmetry": 0.6, "isotope": "17O", "quadrupole_coupling_size_MHz": 5.42, "highest_NQR_line_MHz": 1.53}, "O4": {"Vzz_1e21_V_per_m2": -6.16, "asymmetry": 0.92, "isotope": "17O", "quadrupole_coupling_size_MHz": 3.81, "highest_NQR_line_MHz": 1.02}, "O5": {"Vzz_1e21_V_per_m2": 6.42, "asymmetry": 0.92, "isotope": "17O", "quadrupole_coupling_size_MHz": 3.98, "highest_NQR_line_MHz": 1.06}, "O6": {"Vzz_1e21_V_per_m2": -7.19, "asymmetry": 0.79, "isotope": "17O", "quadrupole_coupling_size_MHz": 4.45, "highest_NQR_line_MHz": 1.22}}}, "ground_state": {"method": "r²SCAN", "program": "our DFT code", "energy_above_hull_meV_per_atom": 0, "magnetic_order_without_4f_moments": "none"}, "notes_on_the_results": {"notes": ["In 10²¹ V/m², Vzz comes out as −7.9 (asymmetry 0.12) at Nd. That isn't given as a value, since the 4f electrons are frozen as a round shell, which leaves out their own gradient.", "By Löwdin's projections, Al1's p orbital along the axis of Vzz holds 0.39 electrons, and the two across it 0.41 each on average; Al2's p orbital along the axis of Vzz holds 0.39 electrons, and the two across it 0.41 each on average. These counts move charge from anions to cations, so they compare only between sites with like neighbours, and to about 0.03 electron. In our tests an imbalance of under 0.2 electron followed the gradient poorly.", "Where the asymmetry is near 1, Vzz's sign and axis say little."]}, "run_times": {"this_property": ["Our DFT code, r²SCAN single point with electric field gradients (40 atoms, 120 k-points): 12 s on 16 vCPUs (AMD EPYC).", "Our DFT code, r²SCAN single point (40 atoms, 120 k-points): 22 s on 16 vCPUs (AMD EPYC).", "Together these used 9.1 vCPU-minutes."]}}